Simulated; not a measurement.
{"formula": "Cs2MoO4", "space_group": "Pnma", "property": "refractive index and optical absorption", "method": {"name": "r²SCAN by independent particles, moved to HSE06's gap, without excitons, local fields, phonons or spin–orbit coupling", "program": "dft", "known_error": "In our tests on 54 crystals with direct gaps over 1.2 eV, it missed the refractive index measured below the gap by 3% on average, while Abbe numbers were about a quarter too high, and absorption near the edge was often only half the measured."}, "notes": ["The onsets share the error of HSE06's gap. In our tests on 35 oxides of early transition metals to which it gave over 4 eV, HSE06's gap was always wider than the measured one, mostly an edge of absorption, by 1.0 eV on average.", "The remaining notes are on the crystal's structure and ground state.", "In a wide-gap oxide of Ti, V, Nb, Ta, Mo or W, the gap in r²SCAN is typically 0 to 15% below the measured edge of absorption, by our tests."], "values": {"refractive_index_at_long_wavelengths": 1.75, "electronic_permittivity": 3.07, "refractive_index_at_589_nm": 1.78, "refractive_index_at_589_nm_by_polarisation": {"along a": 1.79, "along b": 1.78, "along c": 1.77}, "birefringence_at_long_wavelengths": 0.012, "birefringence_at_589_nm": 0.013, "abbe_number": 38, "onset_of_direct_absorption_at_1_per_μm_eV": 6.19, "onset_above_band_gap_eV": 0.0, "onset_of_direct_absorption_at_10_per_μm_eV": 6.23, "direct_absorption_at_589_nm_per_μm": 0, "efficiency_of_an_ideal_solar_cell_0.5_μm_thick_by_direct_absorption_percent": 0.0}, "structure": {"cell": {"a": 8.543, "b": 6.539, "c": 11.626}, "sites": [["Cs", "4c", 0.0101, 0.25, 0.2058], ["Cs", "4c", 0.3299, 0.25, 0.9152], ["Mo", "4c", 0.2745, 0.25, 0.5785], ["O", "4c", 0.206, 0.25, 0.4344], ["O", "4c", 0.4811, 0.25, 0.5811], ["O", "8d", 0.2028, 0.0281, 0.6482]], "relaxed_in": "r²SCAN", "starting_structure": "a calculated one from the Materials Project"}, "ground_state": {"method": "r²SCAN", "program": "dft", "energy_above_hull_meV_per_atom": 0, "magnetic_order": "none"}, "notes_on_the_results": {"notes": ["Every transition is moved up by 1.10 eV, which makes the least direct gap 6.19 eV, as in HSE06. That is also its band gap.", "The transition across r²SCAN's least direct gap, at Γ, is forbidden or nearly so: its Kane energy 2|p|²/m is under 0.01 eV. The first transition at that point whose mean Kane energy is 1 eV or more lies 0.09 eV higher. But absorption is strong just above that gap, so the transition across the least direct gap doesn't describe the edge.", "The polarisations' onsets lie close together: their spread, from where one reaches 1 per μm to where all do, is 0.03 eV.", "Up to 13 eV, the mean ε₂, smoothed, has peaks of 7.2 at 6.5 eV, 3.7 at 8.3 eV, 6.7 at 9.2 eV and 4.5 at 10.7 eV."]}, "run_times": {"this_property": ["HSE06 single point with band energies (28 atoms, 12 k-points, bands at 9 k-points): 45 s on 32 vCPUs (AMD EPYC).", "r²SCAN single point with independent-particle optics, 2 runs (28 atoms, 36 k-points): 50 s (1 k-point for the optics, 89 empty bands) and 16 min (140 empty bands) on 4 vCPUs (AMD EPYC).", "Together these used 90 vCPU-minutes."]}}